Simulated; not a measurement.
{"formula": "Ca2AlVO5", "space_group": "Cm", "property": "dielectric response", "method": {"name": "r²SCAN+U (U = 1 eV on V) finite displacements for the vibrations and the Born charges, by forces and Berry phases, and HSE06 perturbation theory for the electronic permittivity, at 0 K, in its magnetic order", "program": "dft", "known_error": "In our tests of this method on magnetic insulators in which HSE06 gave a value, most of them with a U, the electronic permittivity was typically 5% from the measured one (12 crystals, whose mean errors reached 10%), and the static one typically 7% (15, many measured at room temperature, whose mean errors reached 21%)."}, "notes": ["Perturbation theory here doesn't take r²SCAN with spin, so the electronic permittivity is HSE06's, on the same structure.", "The indices and the reflectance, at normal incidence, hold well below the gap and above the vibrations, and the polarisability is by Clausius and Mossotti's relation. A single permittivity is a mean over directions, and the single index and the reflectance follow from the mean electronic permittivity. The principal indices are listed lowest first, and the birefringence is their spread.", "Tensors have x along a and y in the plane of a and b, and a Born tensor is that of the atom at its site's listed position, with a row for each direction of the field. An element's sites are numbered in the structure's order.", "The listed frequencies are harmonic, at Γ and transverse, with each degenerate set given once. Stability away from Γ wasn't calculated.", "The static permittivity is for a cell that keeps its shape, so it leaves out any part from a piezoelectric strain.", "The remaining notes are on the crystal's structure and ground state.", "In our tests on oxides, the gap in r²SCAN with a U missed measured ones by 0.5 eV on average, and was about as often too wide as too narrow.", "r²SCAN+U can choose the wrong magnetic order, or give one to a crystal that really has none.", "With a U, an order of the d orbitals can distort a crystal far more than it really does."], "caution": "Some of these results are doubtful; see the notes after them.", "structure": {"cell": {"a": 7.719, "b": 14.328, "c": 5.347, "beta": 133.24}, "sites": [["Ca", "4b", 0, 0.1401, 0], ["Ca", "4b", 0.0642, 0.3597, 0.0596], ["Al", "2a", 0.1082, 0, 0.5714], ["Al", "2a", 0.4564, 0, 0.418], ["V", "4b", 0.0321, 0.25, 0.5405], ["O", "2a", 0.1805, 0, 0.3136], ["O", "2a", 0.3828, 0, 0.0157], ["O", "4b", 0.1033, 0.3961, 0.6323], ["O", "4b", 0.2798, 0.2351, 0.536], ["O", "4b", 0.2844, 0.2343, 0.0403], ["O", "4b", 0.4603, 0.3959, 0.4878]], "relaxed_in": "r²SCAN+U (U = 1 eV on V)", "starting_structure": "a calculated one from the Materials Project"}, "values": {"static_permittivity": 13.7, "electronic_permittivity": 3.7, "ionic_permittivity": 10.0, "refractive_index": 1.92, "principal_refractive_indices": [1.818, 1.933, 2.016], "birefringence": 0.198, "reflectance_below_the_gap": 0.1, "electronic_polarisability_Å3_per_formula_unit": 12.2, "static_permittivity_tensor": [[16.4, 0, -3.5], [0, 9.17, 0], [-3.5, 0, 15.5]], "electronic_permittivity_tensor": [[4.05, 0, 0.05], [0, 3.3, 0], [0.05, 0, 3.75]], "born_charges_e": [{"site": "Ca1", "mean": 2.4, "tensor": [[2.47, -0.05, 0.07], [0.01, 2.23, -0.07], [0.08, -0.06, 2.5]]}, {"site": "Ca2", "mean": 2.4, "tensor": [[2.52, -0.11, 0.07], [-0.09, 2.23, 0.04], [0.05, 0, 2.47]]}, {"site": "Al1", "mean": 2.65, "tensor": [[2.39, 0, -0.05], [0, 3.12, 0], [-0.04, 0, 2.46]]}, {"site": "Al2", "mean": 2.66, "tensor": [[2.46, 0, -0.04], [0, 3.11, 0], [-0.07, 0, 2.41]]}, {"site": "V", "mean": 3.65, "tensor": [[4.44, -0.28, 0.41], [-0.01, 2.47, -0.03], [0.19, -0.3, 4.04]]}, {"site": "O1", "mean": -2.04, "tensor": [[-2.34, 0, 0.14], [0, -2.08, 0], [0.16, 0, -1.7]]}, {"site": "O2", "mean": -2.04, "tensor": [[-1.69, 0, 0.13], [0, -2.08, 0], [0.1, 0, -2.37]]}, {"site": "O3", "mean": -2.05, "tensor": [[-1.74, 0.06, -0.1], [0.14, -2.62, 0.26], [-0.1, 0.19, -1.8]]}, {"site": "O4", "mean": -2.49, "tensor": [[-4.15, 0, -0.32], [0.01, -1.35, 0], [0.04, 0, -1.96]]}, {"site": "O5", "mean": -2.48, "tensor": [[-2.14, 0.01, -0.13], [0, -1.37, -0.01], [-0.24, 0, -3.92]]}, {"site": "O6", "mean": -2.05, "tensor": [[-1.8, -0.2, -0.09], [-0.26, -2.63, -0.14], [-0.1, -0.05, -1.73]]}], "infrared_active_frequencies_cm-1": [77, 130, 138, 142, 147, 166, 181, 189, 202, 207, 210, 213, 219, 222, 241, 245, 258, 274, 282, 288, 299, 301, 315, 319, 320, 334, 345, 360, 373, 379, 393, 399, 402, 434, 439, 448, 465, 485, 499, 517, 557, 568, 584, 631, 716, 719, 725, 761, 791, 802, 806], "permittivity_that_each_adds": [0.0, 2.06, 0.02, 0.71, 0.01, 0.51, 0.0, 0.03, 0.31, 0.04, 0.0, 0.01, 0.38, 0.54, 0.05, 0.0, 0.07, 0.0, 0.0, 0.91, 0.58, 0.03, 0.04, 0.01, 0.0, 0.12, 0.22, 0.4, 0.38, 0.0, 0.62, 0.48, 0.0, 0.01, 0.0, 0.15, 0.03, 0.0, 0.03, 0.0, 0.0, 0.04, 0.43, 0.35, 0.1, 0.0, 0.09, 0.02, 0.01, 0.12, 0.1], "other_optical_frequencies_cm-1": [], "highest_polar_longitudinal_frequency_cm-1": 901}, "ground_state": {"method": "r²SCAN+U", "program": "dft", "energy_above_hull_meV_per_atom": 0, "magnetic_order": "antiferromagnetic"}, "notes_on_the_results": {"notes": ["Of the 10.0 that the ions add to the mean permittivity, 2.06 comes from the vibration at 130 cm⁻¹ (kinetic energy 47% Ca and 43% O) and 0.91 from that at 288 cm⁻¹ (36% Ca, 28% V, 25% O and 10% Al). The polar vibrations' mean frequency, weighted by what each adds and taken over inverse squares, is 202 cm⁻¹.", "The lowest optical vibration's kinetic energy is 66% O and 34% Ca, and the highest one's 62% O and 38% Al.", "Where the gap without exact exchange is narrow or closed, as it is here, HSE06's electronic permittivity can be far off.", "For comparison, the crystal was relaxed again and calculated wholly in PBEsol, with a U of 2.4 eV on V. Its volume there is 1.0% smaller. Its gap on the k-mesh is then 1.33 eV. That gives a mean electronic permittivity of 4.92 and a static one of 15.3, with the lowest vibration at 72 cm⁻¹. That relaxation, and any run in PBEsol with phonons or Berry phases, count in this record's times, but not in its values.", "The remaining notes are on the crystal's structure and ground state.", "The crystal's relaxation began in space group Ima2 with 18 atoms in the primitive cell, and didn't keep that symmetry."]}, "run_times": {"this_property": ["r²SCAN+U finite-difference Γ-point phonons with their ground state (36 atoms, 60 k-points, spin-polarised): 30 min on 16 vCPUs (AMD EPYC).", "r²SCAN+U single point with Berry-phase polarisation, 59 runs (36 atoms, 5×5×5 k-mesh, spin-polarised): 65 s to 4.3 min each on 16 vCPUs, summing to 2.3 h.", "HSE06 single point (36 atoms, 16 k-points, spin-polarised): 10 min on 16 vCPUs (AMD EPYC).", "HSE06 DFPT permittivity and Born charges with their ground state (36 atoms, 16 k-points, further k-points of its own for the field's response, spin-polarised): 6.8 min on 32 vCPUs (AMD EPYC).", "PBEsol+U single point, 2 runs (36 atoms, 3×3×3 k-mesh, spin-polarised): 36 to 37 s each on 4 vCPUs (AMD EPYC).", "PBEsol+U single point (36 atoms, 90 k-points, spin-polarised): 43 s on 16 vCPUs (AMD EPYC).", "PBEsol+U search for the lowest filling of the orbitals (36 atoms, 6 k-points, spin-polarised, light settings): 95 s on 4 vCPUs (AMD EPYC).", "PBEsol+U relaxation (36 atoms, 3×3×3 k-mesh, spin-polarised, 5 steps): 23 s on 16 vCPUs (AMD EPYC).", "PBEsol+U single point with band energies, 3 runs (36 atoms, 90 k-points, spin-polarised): from 58 s (bands at 30 k-points) to 75 s (bands at 46 k-points) on 16 vCPUs (AMD EPYC), summing to 3.3 min.", "PBEsol+U DFPT Γ-point phonons, permittivity and Born charges with their ground state (36 atoms, 60 k-points, further k-points of its own for the field's response, spin-polarised): 12 min on 16 vCPUs (AMD EPYC).", "Together these used 56 vCPU-hours."]}}